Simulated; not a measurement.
{"title": "A matched pair for the selective deposition of Ru: RuO₄, with CF₃COOH as the inhibitor, on Cu(111) and on SiOCH", "precursor": "RuO₄ [ruthenium tetroxide]", "inhibitor": "CF₃COOH [trifluoroacetic acid]", "co-reactant": "H₂ [hydrogen]", "series": ["Selective deposition: RuO₄ [ruthenium tetroxide], after each inhibitor, on two surfaces. The first is bare Cu(111), and the second is methylated amorphous SiO₂ (a model of SiOCH), with 2.8 Si–CH₃ and 1.4 OH per nm²"], "method": "Plane-wave PAW DFT, on periodic slabs. Learned potentials quenched any glass and proposed the poses and paths, and r²SCAN+rVV10 refined the lowest, so it gives the structures, bond lengths and charges. The other functionals' energies are single points on those structures, with hybrids only where the slab has a gap. A lower pose or path may exist, and only a few sorts of first reaction were searched. On a layer those were up to three sorts at what is left of the surface, and one attack on the inhibitor.", "known_errors": "Such calculations failed our test of whether they predict a measured selectivity. A kinetic rule, which we fixed beforehand, turned their energies into a call of growth on one surface, on the other, or with no selectivity. It was right for 22 of 50 published cases (44%), where always saying “no selectivity” is right for 25. Of the 25 selective cases it got 6 and had 3 backwards, and it called 9 of the other 25 selective. Where all the functionals agreed it was right for 19 of 38. On 24 further cases it got 11, as does that same guess. This tests the slabs, the energies and that rule together, and says nothing of any one energy's accuracy. The simpler comparisons of rates that are given here weren't tested themselves, and neither they nor the methods' agreement should be read as a forecast of whether or where a film grows. Each surface is one small, ideal patch, which is taken to stay as it is. A rate is that of the most reactive site that was found, however scarce, so a face with few such sites can seem as reactive as one with many. Steps, grain boundaries, dirt, later reactions, the precursor's decomposition in the gas and the growth of nuclei are left out, so a ratio of first steps' rates isn't a film's selectivity. This method's transition states missed our check against measurements: r²SCAN+rVV10 put 18 of 19, mostly of small molecules on silicon and metals, lower against the gas than experiments do, and was off by 0.38 eV on average (76% of their mean size, or 3.7 decades in a rate at 250 °C), and rev-vdW-DF2 by 0.30 eV (59%). A second check judged r²SCAN+rVV10's mean errors by pass marks that we fixed beforehand. Its measurements are mostly of small molecules, and its desorptions mostly of weakly bound ones, near 200 K. The 55 free-energy barriers to desorption from metals were 22% off, mostly too high, which passes, but is no better than guessing one value for all (rev-vdW-DF2 was 30% off, mostly too low, and misses). Without Au and Ag r²SCAN+rVV10's error is 32%, which would miss. The 31 on bare oxides and graphite were 18% off, which passes (rev-vdW-DF2 was 29% off, and misses). The 20 prefactors of desorption were 1.5 decades off, mostly too high, which only just passes, but is no better than guessing one value for all. The 16 free-energy barriers to a first reaction on metals were 26% off, mostly too low, which misses (rev-vdW-DF2 was 26% off, mostly too low, and misses). The 14 free-energy barriers to a layer's decomposition on metals were 51% off, mostly too high, which misses, and is no better than guessing one value for all (rev-vdW-DF2 was 50% off, and misses). The worst was four times too high, in a perfect layer that left its fragments no free site, and 3 more layers gave no value. The 10 chances that a precursor reacts at a collision were 4.2 decades off, too high in 8, which misses, and is no better than guessing one value for all (rev-vdW-DF2 was 4.0 decades off, too high in 8, and misses). About half of those references are our estimates from the dose that saturates a face, whereas the calculation is for its best site. The 12 chances that H₂ or CH₄ reacts at a collision with a metal were 1.6 decades off, too high in 12, which passes (rev-vdW-DF2 was 1.0 decades off, too high in 10, and passes). The 43 full layers' densities were 27% off, which misses. On metals the outcome was right for 42 of 43 molecules that react on heating, and 18 of 27 that leave whole, which misses. Another 5 of its slowest cases hadn't ended. No rate was checked for a precursor of Mo, Ru or Hf, on a native oxide, or for any precursor on a layer. The SiOCH slab may not be in its lowest form. ", "definitions": "Energies are electronic ones, in eV, with no zero-point term. A binding energy, a top and a reaction energy count from the surface and the molecule apart, and are negative where they lie lower. A reaction's top is its highest saddle, or what stands in for one, and its products may lie higher still. Its barrier is that top above the whole molecule's bound state, as it's given. No barrier was searched between that state and the gas or a path's start, so the desorption barrier is taken as the binding's size. A reaction's values are those of the site where its path was followed, and its product may lie lower at another. A table of the fastest reaction's rates takes each method's own fastest at each temperature. But on a layer each reaction's way in from the gas was followed too, and gives the top where it's the harder step. A layer's loss counts from the intact layer, with any co-reactant apart. It's that of one of the better-held molecules, so a weaker one may go sooner, and the last ones later. A method that has no value for it is given r²SCAN+rVV10's in the fates. Those and the uptakes are a freshly dosed layer's, before any co-reactant. A star marks what is bound to the surface, and ·H a molecule or ligand that has taken up a hydrogen.", "rates": {"about": "Rates are by transition-state theory, from each named method's energies on r²SCAN+rVV10's structures, with a value for each temperature. The spread is the range of the methods' logarithms. rev-vdW-DF2 and optB88-vdW are close kin, so their agreement shows little. Gases are ideal, with their translation, rigid rotation, symmetry number and spin. Calculated vibrations are r²SCAN+rVV10's harmonic ones, of the whole molecule and of the surface's light atoms that it engages. A small imaginary one counts as real, and any under 50 cm⁻¹ is raised to that. Vibrations from the clean face are r²SCAN+rVV10's harmonic ones for the same sort of state without the inhibitor, so they leave out any entropy that crowding takes. Estimated vibrations come from a rule of ours, which turns a gas's rigid motions into soft vibrations and is fitted to calculated ones, so their prefactors are only typical ones. On 919 calculated states, most of them outside that fit, it misses the free energy's thermal part by 12% on average (about 13-fold in a rate at 280 °C), and by far more with bulky ligands, so it's shifted to match a like calculated state where there is one. Every site is taken to cover 0.2 nm², to match the calculated one, to ignore its neighbours and to trap each molecule that strikes it while it's empty. Desorption follows from that by detailed balance. “At once” marks a constant over kT/h, about 10¹³ s⁻¹, where this theory fails and no spread is given. A reaction's rate is how fast an unreacted site is converted for good, if that were its only reaction. A product can fall back until its by-product leaves, or until a further step uses it up, which is assumed to take a second. Only the time that a site spends unreacted is counted, so a rate can exceed that step's. A layer's group that leaves as a molecule counts as lost only once it's in the gas. An H atom that splits off an arriving molecule on a metal is assumed not to return. The rate includes the wait for a molecule, so it can't exceed the collisions, and methods that all reach that limit may still differ on the barrier. Tunnelling, other conformers and a weakly bound molecule's free gliding are left out, so the spread isn't the whole error. These are single steps on an ideal face, and not rates of growth.", "celsius": [150, 250, 350], "pressures_Pa": {"precursor": 10, "inhibitor": 100, "co-reactant": 100}}, "surfaces": {"Cu(111)": {"is": "bare Cu(111)", "work_function_eV": {"r²SCAN+rVV10": 4.93}}, "SiOCH": {"is": "methylated amorphous SiO₂ (a model of SiOCH), with 2.8 Si–CH₃ and 1.4 OH per nm²", "note": "This is one patch of 1.5 nm² of one glass, whose sites differ from each other and from other patches'. It has strained small rings, and hollows about 5 Å deep. Its methyls are all on top, where a real low-k film also has them inside, and often pores.", "slab's_band_edges_from_the_vacuum_eV": {"r²SCAN+rVV10": {"highest_filled": -7.73, "lowest_empty": -1.43}, "HSE06-D3(BJ)": {"highest_filled": -8.57, "lowest_empty": -1.24}}}}, "precursor_on_the_clean_surfaces": {"Cu(111)": {"cell": "0.88 nm², 64 atoms before the gas, 4×4 k-points and 540 eV", "whole_molecule": {"held_by": "9 bonds between its O and the face's Cu and 1 bond between its Ru and the face's Cu", "shortest_distances_Å": {"its O to the face's Cu": 1.97, "its Ru to the face's Cu": 2.66}, "its_most_stretched_bond": "Ru–O, by 14%", "bader_charge_of_the_bound_molecule_e": -1.94, "binding_energy_eV": {"r²SCAN+rVV10": -3.62, "rev-vdW-DF2": -2.58, "optB88-vdW": -2.7, "spread": "1.04 eV (29%)"}, "vibrations": "calculated", "desorption": {"log10_prefactor_per_second_at_250_C": 16.9, "log10_rate_constant_per_second": {"r²SCAN+rVV10": [-25.5, -17.4, -11.9], "rev-vdW-DF2": [-13.1, -7.3, -3.5], "optB88-vdW": [-14.5, -8.4, -4.4], "spread": [12.4, 10.1, 8.4]}}}, "fastest_reaction_by_r²SCAN+rVV10_at_250_C": {"equation": "RuO₄ → RuO₃* + O*", "doubts": ["Some of these results are doubtful; see the notes after them."], "sort": "scission of its Ru–O bond", "lengths_at_its_top_Å": {"Ru–O, parting": 2.71}, "bader_charge_of_the_gas's_atoms_at_its_end_e": -2.28, "barrier_eV": {"r²SCAN+rVV10": 0.81, "rev-vdW-DF2": 0.79, "optB88-vdW": 0.8, "spread": "0.02 eV (2%)"}, "top_eV": {"r²SCAN+rVV10": -2.81, "rev-vdW-DF2": -1.79, "optB88-vdW": -1.9, "spread": "1.02 eV (36%)"}, "reaction_energy_eV": {"r²SCAN+rVV10": -3.31, "rev-vdW-DF2": -2.19, "optB88-vdW": -2.28, "spread": "1.12 eV (34%)"}, "vibrations": "calculated", "log10_prefactor_per_second_at_250_C": 13.0, "notes_on_the_results": {"doubts": ["By r²SCAN+rVV10 at 250 °C its product mostly falls back, so its rate rests on the assumed further step, and would be higher if that is quicker, as when its parts move apart on the metal or one of them desorbs.", "One of its bonds parts where no saddle was located, so its saddle is that of another stage.", "Its reaction energy is that of a lower form of the product, to which no way was calculated."]}}, "log10_rate_of_the_fastest_reaction_per_site_per_second": {"r²SCAN+rVV10": [-3.0, -2.3, -1.9], "rev-vdW-DF2": [-3.9, -3.1, -2.5], "optB88-vdW": [-4.2, -3.3, -2.7], "spread": [1.2, 1.0, 0.8]}}, "SiOCH": {"cell": "1.45 nm², 109 atoms before the gas, 1×1 k-points and 540 eV", "doubts": ["Some of these results are doubtful; see the notes after them."], "whole_molecule": {"held_by": "1 hydrogen bond between its O and the face's H", "shortest_distances_Å": {"its O to the face's H": 2.04}, "bader_charge_of_the_bound_molecule_e": -0.03, "binding_energy_eV": {"r²SCAN+rVV10": -0.6, "rev-vdW-DF2": -0.48, "optB88-vdW": -0.69, "HSE06-D3(BJ)": -0.7, "ωB97M-V": -0.58, "spread": "0.22 eV (37%)"}, "vibrations": "calculated", "desorption": {"log10_prefactor_per_second_at_250_C": 15.4, "log10_rate_constant_per_second": {"r²SCAN+rVV10": [9.5, 10.7, 11.4], "rev-vdW-DF2": [11.0, 11.9, 12.5], "optB88-vdW": [8.5, 9.8, 10.7], "HSE06-D3(BJ)": [8.4, 9.8, 10.6], "ωB97M-V": [9.8, 10.9, 11.6], "spread": [2.6, 2.1, 1.9]}}}, "fastest_reaction_by_r²SCAN+rVV10_at_250_C": {"equation": "C–H* + RuO₄ → C–(RuO₄·H)*", "doubts": ["Some of these results are doubtful; see the notes after them."], "sort": "addition of the face's C–H to two of its oxo ligands", "lengths_at_its_top_Å": {"C–H, parting": 1.49, "H–O, forming": 1.12, "O–C, forming": 2.27}, "bader_charge_of_the_gas's_atoms_at_its_end_e": -1.21, "barrier_eV": {"r²SCAN+rVV10": 1.39, "rev-vdW-DF2": 1.3, "optB88-vdW": 1.37, "HSE06-D3(BJ)": 1.3, "ωB97M-V": 1.37, "spread": "0.09 eV (6%)"}, "top_eV": {"r²SCAN+rVV10": 0.78, "rev-vdW-DF2": 0.83, "optB88-vdW": 0.68, "HSE06-D3(BJ)": 0.6, "ωB97M-V": 0.79, "spread": "0.23 eV (29%)"}, "reaction_energy_eV": {"r²SCAN+rVV10": -1.36, "rev-vdW-DF2": -1.07, "optB88-vdW": -1.23, "HSE06-D3(BJ)": -2.16, "ωB97M-V": -2.54, "spread": "1.47 eV (108%)"}, "vibrations": "calculated", "log10_prefactor_per_second_at_250_C": 11.5, "notes_on_the_results": {"doubts": ["Its reaction energy is that of a lower form of the product, to which no way was calculated."]}}, "log10_rate_of_the_fastest_reaction_per_site_per_second": {"r²SCAN+rVV10": [-8.9, -7.2, -6.0], "rev-vdW-DF2": [-9.5, -7.7, -6.4], "optB88-vdW": [-7.7, -6.3, -5.2], "HSE06-D3(BJ)": [-6.7, -5.4, -4.5], "ωB97M-V": [-9.0, -7.3, -6.1], "spread": [2.8, 2.3, 1.9]}, "other_reactions": [{"equation": "O–H* + RuO₄ → O–RuO₃(OH)*", "r²SCAN+rVV10": {"top_eV": 0.74, "reaction_energy_eV": 0.54}, "notes_on_the_results": {"doubts": ["At 250 °C its product mostly falls back."]}}], "notes_on_the_results": {"doubts": ["The search for poses also met a reacted state at about -1.7 eV in r²SCAN+rVV10, below the bound molecule and every product on the surface that is given. No path to it is given, so the molecule may be held more firmly than these values and rates suggest."]}}}, "inhibitor_on_the_clean_surfaces": {"Cu(111)": {"cell": "0.88 nm², 64 atoms before the gas, 4×4 k-points and 570 eV", "whole_molecule": {"held_by": "1 bond between its O and the face's Cu", "shortest_distances_Å": {"its O to the face's Cu": 2.14}, "its_most_stretched_bond": "O–H, by 3%", "bader_charge_of_the_bound_molecule_e": -0.07, "binding_energy_eV": {"r²SCAN+rVV10": -0.59, "rev-vdW-DF2": -0.4, "optB88-vdW": -0.46, "spread": "0.19 eV (32%)"}, "vibrations": "calculated", "desorption": {"log10_prefactor_per_second_at_250_C": 16.8, "log10_rate_constant_per_second": {"r²SCAN+rVV10": [10.7, 11.9, 12.7], "rev-vdW-DF2": ["at once", "at once", "at once"], "optB88-vdW": [12.2, "at once", "at once"]}}}, "fastest_reaction_by_r²SCAN+rVV10_at_250_C": {"equation": "CF₃COOH → O₂CCF₃* + H*", "doubts": ["Some of these results are doubtful; see the notes after them."], "sort": "scission of its O–H bond", "lengths_at_its_top_Å": {"O–H, parting": 1.45}, "bader_charge_of_the_gas's_atoms_at_its_end_e": -1.01, "barrier_eV": {"r²SCAN+rVV10": 0.5, "rev-vdW-DF2": 0.53, "optB88-vdW": 0.54, "spread": "0.04 eV (8%)"}, "vibrations": "calculated", "log10_prefactor_per_second_at_250_C": 13.0, "notes_on_the_results": {"doubts": ["By r²SCAN+rVV10 at 250 °C its H could return within a second, so its rate holds only if that H is carried off."]}}, "log10_rate_of_the_fastest_reaction_per_site_per_second": {"r²SCAN+rVV10": [3.7, 3.2, 2.9], "rev-vdW-DF2": [1.1, 1.1, 1.1], "optB88-vdW": [1.7, 1.6, 1.6], "spread": [2.6, 2.1, 1.8]}}, "SiOCH": {"cell": "1.45 nm², 109 atoms before the gas, 1×1 k-points and 570 eV", "whole_molecule": {"held_by": "1 hydrogen bond between its H and the face's O and 1 hydrogen bond between its O and the face's H", "shortest_distances_Å": {"its H to the face's O": 1.76, "its O to the face's H": 1.83}, "bader_charge_of_the_bound_molecule_e": -0.02, "binding_energy_eV": {"r²SCAN+rVV10": -0.83, "rev-vdW-DF2": -0.76, "optB88-vdW": -0.88, "HSE06-D3(BJ)": -0.8, "ωB97M-V": -0.79, "spread": "0.12 eV (14%)"}, "vibrations": "calculated", "desorption": {"log10_prefactor_per_second_at_250_C": 17.5, "log10_rate_constant_per_second": {"r²SCAN+rVV10": [8.8, 10.4, 11.6], "rev-vdW-DF2": [9.6, 11.2, 12.2], "optB88-vdW": [8.2, 10.0, 11.2], "HSE06-D3(BJ)": [9.1, 10.7, 11.8], "ωB97M-V": [9.3, 10.9, 11.9], "spread": [1.4, 1.2, 1.0]}}}, "fastest_reaction_by_r²SCAN+rVV10_at_250_C": {"equation": "OH* + CF₃COOH → O₂CCF₃* + H₂O", "sort": "condensation of its O–H with the face's O–H group", "lengths_at_its_top_Å": {"O–H, parting": 1.94, "Si–O, parting": 2.3, "H–O, forming": 0.97, "Si–O, forming": 1.71}, "barrier_eV": {"r²SCAN+rVV10": 1.01, "rev-vdW-DF2": 1.04, "optB88-vdW": 1.03, "HSE06-D3(BJ)": 1.09, "ωB97M-V": 0.97, "spread": "0.12 eV (12%)"}, "reaction_energy_with_the_by_product_in_the_gas_eV": {"r²SCAN+rVV10": -0.03, "rev-vdW-DF2": 0.03, "optB88-vdW": -0.07, "HSE06-D3(BJ)": -0.01, "ωB97M-V": -0.07, "spread": "0.10 eV"}, "desorption_barrier_of_the_by_product_eV": {"r²SCAN+rVV10": 0.4, "rev-vdW-DF2": 0.33, "optB88-vdW": 0.41, "HSE06-D3(BJ)": 0.32, "ωB97M-V": 0.37, "spread": "0.09 eV (22%)"}, "vibrations": "calculated", "log10_prefactor_per_second_at_250_C": 12.2}, "log10_rate_of_the_fastest_reaction_per_site_per_second": {"r²SCAN+rVV10": [-3.3, -2.8, -2.3], "rev-vdW-DF2": [-4.5, -3.7, -3.1], "optB88-vdW": [-2.9, -2.4, -2.1], "HSE06-D3(BJ)": [-4.7, -3.8, -3.2], "ωB97M-V": [-3.3, -2.8, -2.3], "spread": [1.8, 1.4, 1.1]}, "other_reactions": [{"equation": "CF₃COOH → O₂CCF₃* + H*, opening one of the face's Si–O bonds", "notes_on_the_results": {"doubts": ["At 250 °C its product mostly falls back."]}}, {"equation": "CF₃COOH → C₂HO₂F₃(CH₃)*, with what it took from the face in brackets"}]}}, "inhibitor_layers": {"Cu(111)": {"form": "a layer of C₂O₂F₃ from CF₃COOH, held by O–Cu bonds (CF₃COOH → C₂O₂F₃* + ½ H₂)", "molecules_in_the_cell": 9, "molecules_per_nm2": 6.1, "height_Å": 4.6, "bonds_to_the_face": {"O–Cu": {"for_each_molecule": 2.4, "mean_Å": 2.04}}, "share_of_the_face_hidden_from_above": 1.0, "widest_opening_from_above_Å": 0.1, "widest_opening_with_one_missing_Å": 2.9, "energy_of_adding_the_first_eV": {"r²SCAN+rVV10": -0.92, "rev-vdW-DF2": -0.62, "optB88-vdW": -0.74, "spread": "0.30 eV (33%)"}, "loss_by_heat": {"equation": "C₂F₃O₂* → C₂F₃O* + O*", "doubts": ["An acid's layer on a metal may also decompose by C–F scission, which wasn't searched, and so may go far sooner than this.", "Some of these results are doubtful; see the notes after them."], "top_eV": {"r²SCAN+rVV10": 2.3, "rev-vdW-DF2": 2.3, "optB88-vdW": 2.33, "spread": "0.03 eV (1%)"}, "reaction_energy_eV": {"r²SCAN+rVV10": 1.88, "rev-vdW-DF2": 1.94, "optB88-vdW": 1.96, "spread": "0.08 eV (4%)"}, "vibrations": "calculated and estimated", "log10_rate_of_crossing_its_top_per_molecule_per_second": {"r²SCAN+rVV10": [-13.5, -8.4, -5.0], "rev-vdW-DF2": [-13.5, -8.4, -4.9], "optB88-vdW": [-14.0, -8.8, -5.2], "spread": [0.5, 0.4, 0.3]}, "notes_on_the_results": {"doubts": ["By r²SCAN+rVV10 at 250 °C its product mostly falls back, so its rate of crossing is an upper limit on its decomposing by this path.", "In C₂F₃O₂* → C₂F₃O* + O* nothing was followed to the gas. Its products lie where the path ended, which may be far above their lowest places. So the molecule may decompose nearly as fast as it crosses that top."]}}}, "SiOCH": {"form": "a layer of C₂O₂F₃ from CF₃COOH, held by O–Si bonds, in place of some of the face's OH (CF₃COOH + OH* → C₂O₂F₃* + H₂O)", "doubts": ["Some of these results are doubtful; see the notes after them."], "molecules_in_the_cell": 1, "molecules_per_nm2": 0.7, "height_Å": 2.3, "bonds_to_the_face": {"O–Si": {"for_each_molecule": 1.0, "mean_Å": 1.68}}, "share_of_the_face_hidden_from_above": 0.14, "widest_opening_from_above_Å": 12.0, "face's_protons_left_in_the_cell": {"O–H": 1}, "energy_of_adding_the_first_eV": {"r²SCAN+rVV10": -0.03, "rev-vdW-DF2": 0.03, "optB88-vdW": -0.07, "HSE06-D3(BJ)": -0.01, "ωB97M-V": -0.07, "spread": "0.10 eV"}, "loss_by_H₂": {"equation": "C₂F₃O₂* + H₂ → CF₃COOH + H*", "top_eV": {"r²SCAN+rVV10": 1.73, "rev-vdW-DF2": 1.67, "optB88-vdW": 1.73, "HSE06-D3(BJ)": 1.74, "ωB97M-V": 1.93, "spread": "0.26 eV (15%)"}, "reaction_energy_with_the_by_product_in_the_gas_eV": {"r²SCAN+rVV10": 1.11, "rev-vdW-DF2": 0.95, "optB88-vdW": 1.11, "HSE06-D3(BJ)": 0.96, "ωB97M-V": 1.09, "spread": "0.16 eV (14%)"}, "vibrations": "calculated", "log10_rate_per_molecule_per_second": {"r²SCAN+rVV10": [-18.4, -14.3, -11.5], "rev-vdW-DF2": [-17.7, -13.7, -11.0], "optB88-vdW": [-18.4, -14.3, -11.5], "HSE06-D3(BJ)": [-18.4, -14.3, -11.6], "ωB97M-V": [-20.7, -16.2, -13.1], "spread": [3.0, 2.5, 2.1]}}, "notes_on_the_results": {"doubts": ["By r²SCAN+rVV10 this form wouldn't be taken up in 100 s at 100 Pa and then stay for a second, between 100 and 300 °C, so the layer may not form.", "The layer that we call full hides 14% of the face, not counting the face's own groups, and has an opening 12.0 Å wide. Molecules in another form might fill that."]}}}, "precursor_on_a_full_layer": {"Cu(111)": {"cell": "1.48 nm², with 171 atoms in the slab and its layer, 2×2 k-points and a cutoff of 570 eV", "doubts": ["Some of these results are doubtful; see the notes after them."], "whole_molecule": {"held_by": "no bond or hydrogen bond, going by distances", "shortest_distances_Å": {"its Ru to an inhibitor's F": 3.17}, "height_of_its_Ru_above_the_undisturbed_layer's_highest_heavy_atom_Å": 2.9, "bader_charge_of_the_bound_molecule_e": 0.0, "binding_energy_eV": {"r²SCAN+rVV10": -0.27, "rev-vdW-DF2": -0.2, "optB88-vdW": -0.34, "spread": "0.14 eV (52%)"}, "vibrations": "estimated", "desorption": {"log10_rate_constant_per_second": {"r²SCAN+rVV10": ["at once", "at once", "at once"], "rev-vdW-DF2": ["at once", "at once", "at once"], "optB88-vdW": [12.7, "at once", "at once"]}}}, "reactions": "No attack on the inhibitor was searched, since none of the usual sorts suits it and this precursor. The products of scission of its Ru–O bond didn't keep their bonds as DFT relaxed them.", "notes_on_the_results": {"doubts": ["The whole precursor also has a lower state between the inhibitors. In r²SCAN+rVV10 it lies at -1.44 eV from the gas, and a held structure on that way in at +2.08. The rates don't wait in it, and so may be too high where it's cool."]}}, "SiOCH": "It wasn't calculated, since this layer isn't shown to stay at any of these temperatures, by any of the methods."}, "precursor_on_a_layer_with_one_molecule_missing": {"Cu(111)": {"cell": "1.48 nm², with 164 atoms in the slab and its layer, 2×2 k-points and a cutoff of 570 eV", "doubts": ["Some of these results are doubtful; see the notes after them."], "not_searched": ["No further reaction was searched, since in the learned potential the precursor reacts freely with the face itself."], "whole_molecule": {"held_by": "bonding of its O to the face's Cu and bonding of its Ru to the face's Cu", "shortest_distances_Å": {"its O to the face's Cu": 1.94}, "height_of_its_Ru_above_the_undisturbed_layer's_highest_heavy_atom_Å": -2.3, "bader_charge_of_the_bound_molecule_e": -1.7, "binding_energy_eV": {"r²SCAN+rVV10": -3.52, "rev-vdW-DF2": -2.4, "optB88-vdW": -2.61, "spread": "1.12 eV (32%)"}, "vibrations": "estimated", "desorption": {"log10_prefactor_per_second_at_250_C": 17.0, "log10_rate_constant_per_second": {"r²SCAN+rVV10": [-24.7, -16.7, -11.3], "rev-vdW-DF2": [-11.4, -5.9, -2.3], "optB88-vdW": [-13.9, -8.0, -4.0], "spread": [13.3, 10.8, 9.0]}}}, "fastest_reaction_by_r²SCAN+rVV10_at_250_C": {"equation": "RuO₄ → RuO₃* + O*", "doubts": ["Some of these results are doubtful; see the notes after them."], "sort": "scission of its Ru–O bond", "lengths_at_its_top_Å": {"Ru–O, parting": 2.41}, "barrier_eV": {"r²SCAN+rVV10": 1.0, "rev-vdW-DF2": 0.98, "optB88-vdW": 1.01, "spread": "0.03 eV (3%)"}, "top_eV": {"r²SCAN+rVV10": -2.52, "rev-vdW-DF2": -1.42, "optB88-vdW": -1.6, "spread": "1.10 eV (44%)"}, "reaction_energy_eV": {"r²SCAN+rVV10": -2.88, "rev-vdW-DF2": -1.78, "optB88-vdW": -1.97, "spread": "1.10 eV (38%)"}, "vibrations": "from the clean face and estimated", "log10_prefactor_per_second_at_250_C": 13.2, "notes_on_the_results": {"doubts": ["By r²SCAN+rVV10 at 250 °C its product mostly falls back, so its rate rests on the assumed further step, and would be higher if that is quicker, as when its parts move apart on the metal or one of them desorbs.", "The search moved inhibitors by up to 2.2 Å across the face, and the energies include that. No barrier to those moves was calculated, so the layer may block more than this shows."]}}, "log10_rate_of_the_fastest_reaction_per_site_per_second": {"r²SCAN+rVV10": [-7.4, -5.8, -4.8], "rev-vdW-DF2": [-7.1, -5.6, -4.6], "optB88-vdW": [-7.5, -5.9, -4.8], "spread": [0.4, 0.3, 0.2]}, "notes_on_the_results": {"doubts": ["The search moved inhibitors by up to 2.0 Å across the face, and the energies include that. No barrier to those moves was calculated, so the layer may block more than this shows."]}}, "SiOCH": "It wasn't calculated, since this layer isn't shown to stay at any of these temperatures, by any of the methods."}, "comparison": {"about": "These are calculated steps on ideal slabs, and no forecast of whether or where a film grows, even where the methods agree. A rule that we built on such steps called 22 of 50 published cases of selective deposition rightly (44%), where always saying “no selectivity” gets 25. What follows comes from the same states as the rates above. The precursor's uptake is how often an empty site gains it for at least a second. Where the bound molecule stays that long, every collision is assumed to count, less any that a calculated saddle before that state turns back. Otherwise it's the collisions times the chance of its likeliest reaction that leaves its central atom there. It has a range where a product can fall back or carry that atom off, or where the whole molecule, if it ignored its neighbours, would fill most sites but leaves within a second, as the further step that uses that state up takes a second or no time. Where r²SCAN+rVV10 has a by-product leave within that second, its calculated exit is the further step, and gives no range. By our own criterion the inhibitor stays where a lone molecule takes the layer's form within 100 s at 100 Pa, and then can't return to the gas within a second. A form that loses an H to a metal, or an acidic one to a bare metallic nitride's N or a metal's adsorbed O (whose hop to the metal is assumed), stays instead unless it's over 0.2 eV uphill in free energy, with that H adsorbed or gone as H₂ at 0.1 Pa, and always where we lack the H's energy. The layer is then taken to be complete, unless heat removes one of its molecules, or takes one over the top of a scission on a metal (other than a β hydrogen's), within a second, which may only thin it, and the precursor then has no rate. Nor has it where a form that wouldn't last crosses such a top, or loses one of two fragments other than H, sooner than it returns to the gas. Otherwise, where no form stays the surface is taken to be clean, though a few molecules may still break there, and where only another form does, whose layer wasn't calculated, the precursor has no rate. A layer is full by our own cut-off on what a further molecule gains, and a missing molecule's site is as it was before the inhibitor came. Further bonds, cross-links and reactions of a molecule's leftover ligands are left out, and only a few sorts of loss were searched. A form that has given off a by-product is assumed not to return, though on a hydroxylated oxide it might, by taking a neighbouring OH's proton.", "the_inhibitor's_fate": {"Cu(111)": {"note": "These leave out a possible way of decomposing, which wasn't searched.", "r²SCAN+rVV10": ["stays", "stays", "stays"], "rev-vdW-DF2": ["stays", "stays but may not fill its layer", "stays but may not fill its layer"], "optB88-vdW": ["stays", "stays", "stays"]}, "SiOCH": {"r²SCAN+rVV10": ["reacts too slowly to stay", "reacts too slowly to stay", "reacts too slowly to stay"], "rev-vdW-DF2": ["reacts too slowly to stay", "reacts too slowly to stay", "reacts too slowly to stay"], "optB88-vdW": ["reacts too slowly to stay", "reacts too slowly to stay", "reacts too slowly to stay"], "HSE06-D3(BJ)": ["reacts too slowly to stay", "reacts too slowly to stay", "reacts too slowly to stay"], "ωB97M-V": ["reacts too slowly to stay", "reacts too slowly to stay", "reacts too slowly to stay"]}}, "log10_of_the_precursor's_uptake_on_Cu(111)_over_that_on_SiOCH": {"without the inhibitor": {"r²SCAN+rVV10": [13.2, 11.5, 10.2], "rev-vdW-DF2": [13.8, 11.9, 10.6], "optB88-vdW": [12.0, 10.5, 9.5], "spread": [1.8, 1.4, 1.1]}}, "at_250_C": {"the inhibitor": "By r²SCAN+rVV10, on Cu(111) the inhibitor stays, and on SiOCH it reacts too slowly to stay. On Cu(111) the layer's form lasts only if the H that it loses is carried off. On Cu(111) the layer may decompose far sooner than calculated, by a scission that wasn't searched. On Cu(111) no rate is given for the layer's loss by H₂. On SiOCH the inhibitor would react in about 10^2.8 s, so a longer dose or a slightly lower barrier would leave some of it.", "without the inhibitor": "By r²SCAN+rVV10, on Cu(111) the precursor binds by 3.6 eV and stays, and is assumed to be taken up at every collision, which is an upper limit, as any barrier on its way in is left out. On SiOCH the precursor is taken up by reacting (C–H* + RuO₄ → C–(RuO₄·H)*), at about 10^-7 s⁻¹. On SiOCH a reaction whose path wasn't found could be faster. Its calculated uptake is at least tenfold faster on Cu(111) by all 3 methods."}}, "run_times": {"about": "Measured hours of all the calculations that this pair draws on, most of which other records share. A card is a GPU.", "programs": ["dft", "dft", "PET-MAD-S 1.6.0", "dft-python", "simple-dftd3 1.7"], "r²SCAN+rVV10": {"core_hours": 1564.66}, "rev-vdW-DF2": {"core_hours": 259.61}, "optB88-vdW": {"core_hours": 195.11}, "HSE06-D3(BJ)": {"core_hours": 6.64, "card_hours": 0.13}, "ωB97M-V": {"core_hours": 11.92, "card_hours": 0.28}, "searches, and other runs": {"core_hours": 661.01, "card_hours": 0.2}}}